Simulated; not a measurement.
{"formula": "YMn2Ga5", "space_group": "I4/mmm", "property": "orbital make-up of the electronic states", "method": {"name": "r²SCAN, with Löwdin's projections of the states", "program": "our DFT code", "known_error": "In our tests on 61 crystals, our DFT code and VASP agreed within 0.05 eV on a centre and 1 point on a share nine times in ten, but another choice of orbitals often changes a share by 10 to 60% of itself, and typically moves a centre by 0.1 eV, or by 0.3 for an early metal's d and 0.7 for a metal's p."}, "notes": ["Our DFT code projects the states on free atoms' orbitals, made orthogonal by Löwdin's method, and our own script averages over energy, so counts and shares are approximate.", "A shell's centre is the mean energy of the middle 80% of its filled states, over all its element's atoms, and its marks are the means around their 10% and 90% points. Its count includes its share of the bonds, so a formally empty shell has one too.", "Energies are from the Fermi level, and states are counted down to −12 eV, or −17 for Y 4d, Ga 4s and Ga 4p. A shell may have gaps between its marks, so its centre is a mean and needn't be a level. Weight in a distant band can pull a mark far out, and the centre too.", "Densities of states are of both spins, and are converged to about 5%, except beside narrow peaks and in dips. Those at the Fermi level are averaged over about 0.1 eV, so beside a steep edge they take in its tail.", "The rest of the states lies in shells that aren't named, such as most elements' outer s, or in no orbital, as between the atoms. Most metals' empty p shells aren't projected on, so their neighbours' counts and shares take in part of that weight.", "The d shell of Y is wide enough to take in part of the neighbours' states, so its weight in the filled states and at the Fermi level can be too high.", "The remaining notes are on the crystal's structure and ground state.", "r²SCAN can give a metal moments that are too large, or that the real one lacks, and can choose the wrong order."], "values": {"filled_shells": {"Y 4d": {"electrons_per_atom": 2.5, "centre_eV": -2.6, "lower_mark_eV": -6.9, "upper_mark_eV": -0.5}, "Mn 3d": {"electrons_per_atom": 5.7, "centre_eV": -2.7, "lower_mark_eV": -4.5, "upper_mark_eV": -0.8}, "Ga 4s": {"electrons_per_atom": 1.1, "centre_eV": -6.43, "lower_mark_eV": -9.5, "upper_mark_eV": -2.2}, "Ga 4p": {"electrons_per_atom": 2.1, "centre_eV": -3.42, "lower_mark_eV": -8.0, "upper_mark_eV": -0.8}}, "states_at_the_fermi_level_per_eV_per_atom": 0.27, "mean_states_per_eV_per_atom_in_ranges_from_the_fermi_level": {"−1.5 to 0 eV": 0.5, "−0.3 to 0 eV": 0.39, "0 to 0.3 eV": 0.29, "0 to 1.5 eV": 0.4}, "shares_at_the_fermi_level_percent": {"Ga 4p": 39, "Mn 3d": 35, "Y 4d": 15, "Ga 4s": 7, "the rest": 5}, "states_at_the_fermi_level_per_eV_per_atom_of_its_element": {"Y 4d": 0.32, "Mn 3d": 0.38, "Ga 4s": 0.031, "Ga 4p": 0.17}}, "structure": {"cell": {"a": 4.089, "c": 15.967}, "sites": [["Y", "2a", 0, 0, 0], ["Mn", "4e", 0, 0, 0.2418], ["Ga", "2b", 0, 0, 0.5], ["Ga", "8g", 0, 0.5, 0.141]], "relaxed_in": "r²SCAN", "starting_structure": "a calculated one from the Alexandria database"}, "ground_state": {"method": "r²SCAN", "program": "our DFT code", "energy_above_hull_meV_per_atom": 54, "magnetic_order": "antiferromagnetic"}, "notes_on_the_results": {"notes": ["Within 1.5 eV of the Fermi level the density of states, per eV and atom and averaged over about 0.1 eV, is highest (0.75) at the upper end of that range. Within 1.5 eV of the Fermi level it is lowest (0.25) at +0.10 eV."]}, "run_times": {"this_property": ["Our DFT code, r²SCAN single point with density of states (16 atoms, 243 k-points, 1,280-point k-mesh for the density of states, spin-polarised): 36 s on 16 vCPUs (AMD EPYC)."]}}